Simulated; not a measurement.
{"formula": "CsCeHgBr6", "space_group": "P312", "property": "relaxed structure and formation energy", "method": {"name": "r²SCAN+rVV10", "program": "dft", "known_error": "On compounds with a large volume per atom in our tests, it missed measured formation enthalpies by 0.06 eV per atom and volumes by 1.7% on average. Its competing phases and elements may have used any of our builds. Put on one zero, their energies agreed within 0.13 meV per atom in nine of ten, but about one magnetic run in fifty ended in another state."}, "notes": ["The values with spin–orbit coupling rest on a further run, with no atom moved and the spins started along c. All the others leave it out.", "The hull is built from a list of measured and predicted phases of these elements, in the same method. Most of those were relaxed by a learned potential and then loosely by DFT, which in a few left the potential's cell as it was.", "The formation energy is relative to bcc Cs, fcc Ce, solid Hg and solid Br₂.", "Our list of phases has no other structure of this formula, so none was compared.", "r²SCAN leaves the 4f electron of trivalent Ce at the Fermi level, which can make an insulator a metal. A partly filled 4f shell has several states in r²SCAN, and a calculation can end in one that is up to 0.1 eV per atom above the lowest.", "Beside the open 4f shell of trivalent Ce, Eu or Yb, the gap in r²SCAN+rVV10 usually opens at the 4f levels, and was 4 to 8 times too narrow in our tests on five oxides.", "r²SCAN+rVV10 can choose the wrong magnetic order, or give one to a crystal that really has none.", "The moment on Ce is the spin alone, without the orbital moment, which opposes the spin and is usually larger."], "caution": "Some of these results are doubtful; see the notes after them.", "values": {"formation_energy_eV_per_atom": -1.553, "energy_above_hull_meV_per_atom": 78, "cohesive_energy_eV_per_atom": 3.19, "band_gap_eV": 0.79, "gap_is_direct": true, "least_direct_gap_eV": 0.79, "density_g_per_cm3": 4.28, "volume_Å3_per_atom": 41.04, "magnetic_order": "ferromagnetic", "kind_of_order_is_decided_in_this_method": false, "net_moment_μB_per_formula_unit": 1.0, "formation_energy_with_spin_orbit_eV_per_atom": -1.547, "band_gap_with_spin_orbit_eV": 0.75, "dimensions_of_bonding": 3, "is_polar": false, "nearest_neighbours_Å": {"Hg–Br": 2.83, "Ce–Br": 2.92, "Cs–Br": 3.56}, "neighbours": {"Cs": "6 Br at 3.56 Å [CsBr₆ octahedron, angles 85 to 96°]", "Ce": "6 Br at 2.92 Å [CeBr₆ octahedron, angles 83 to 99°]", "Hg": "6 Br at 2.83 Å [HgBr₆ octahedron, angles 86 to 99°]", "Br": "1 Hg at 2.83 Å, 1 Ce at 2.92 Å and 1 Cs at 3.56 Å"}, "lowest_mixture_of_other_formulas": [{"formula": "CsHg5Br11", "space_group": "C2/m", "share_of_atoms": 0.378, "formation_energy_eV_per_atom": -0.735, "structure_is_by_analogy": true}, {"formula": "Cs2CeBr5", "space_group": "Pnma", "share_of_atoms": 0.356, "formation_energy_eV_per_atom": -2.168, "structure_is_by_analogy": true}, {"formula": "CeBr3", "space_group": "P6_3/m", "share_of_atoms": 0.267, "formation_energy_eV_per_atom": -2.185, "structure_is_from": "the Materials Project"}], "energy_above_that_mixture_meV_per_atom": 78}, "structure": {"cell": {"a": 7.383, "c": 7.826}, "sites": [["Cs", "1a", 0, 0, 0], ["Ce", "1d", "1/3", "2/3", 0.5], ["Hg", "1f", "2/3", "1/3", 0.5], ["Br", "6l", 0.3809, 0.0097, 0.7163]], "relaxed_in": "r²SCAN+rVV10", "before_relaxation": {"source": "a calculated one from the Alexandria database", "space_group": "P312", "cell": {"a": 7.597, "c": 7.924}, "sites": [["Cs", "1a", 0, 0, 0], ["Ce", "1d", "1/3", "2/3", 0.5], ["Hg", "1f", "2/3", "1/3", 0.5], ["Br", "6l", 0.3841, 0.0005, 0.7134]]}}, "notes_on_the_results": {"notes": ["DFT reaches this structure both by itself and after a learned potential has taken the relaxation's first steps. No distortion of lower symmetry was looked for, except any that an order of spins or orbitals brings, so the crystal may be unstable against one.", "Through its 6 Br, Ce shares edges with 3 Hg. Through its 6 Br, Hg shares edges with 3 Ce. That count leaves out Cs.", "The magnetic order is undecided, since the lowest states are too close to rank with confidence. The spins lie 7.4 Å or more apart and hardly couple, so they would be paramagnetic at all but the lowest temperatures.", "The band gap is direct, at Γ. Both edges of the gap belong to the majority spin. The valence bands are as high at M, to within 0.01 eV."]}, "run_times": {"relaxation_and_ground_state": ["The learned potential PET-MAD, first guess at the structure, which DFT may not use (9 atoms): 16 s on 4 vCPUs (AMD EPYC).", "r²SCAN+rVV10 single point, 3 runs (9 atoms, spin-polarised): from 69 s (4×4×4 k-mesh, light settings) to 2.1 min (3×3×3 k-mesh) on 4 vCPUs (Intel Xeon), summing to 4.9 min.", "r²SCAN+rVV10 single point, 7 runs (spin-polarised): from 16 s (18 atoms, 32 k-points, light settings) to 98 s (36 atoms, 16 k-points, light settings) on 16 vCPUs, summing to 4.4 min.", "r²SCAN+rVV10 relaxation, 5 runs (spin-polarised): from 26 s (9 atoms, 3×3×3 k-mesh, 4 steps) to 16 min (36 atoms, 48 k-points, 2 steps) on 16 vCPUs, summing to 22 min.", "r²SCAN+rVV10 single point (9 atoms, 4×4×4 k-mesh, light settings): 16 s on 4 vCPUs (Intel Xeon).", "r²SCAN+rVV10 single point (36 atoms, 16 k-points, spin-polarised, light settings): 70 s on 16 vCPUs (Intel Xeon).", "r²SCAN+rVV10 single point with band energies, 3 runs (9 atoms, spin-polarised): from 18 s (4×4×4 k-mesh, bands at 14 k-points) to 54 s (192 k-points, bands at 21 k-points) on 16 vCPUs, summing to 1.8 min.", "r²SCAN+rVV10+SOC single point with band energies (9 atoms, 4×4×4 k-mesh, bands at 14 k-points): 3.2 min on 16 vCPUs (Intel Xeon).", "Together these used 9.2 vCPU-hours."]}}